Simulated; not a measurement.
{"formula": "KLiGaI3", "space_group": "P2_1/m", "property": "relaxed structure and formation energy", "method": {"name": "r²SCAN+rVV10", "program": "our DFT code"}, "notes": ["A learned potential took the relaxation's first steps, and DFT finished it. No distortion of lower symmetry was looked for, except any that an order of spins or orbitals brings, so the crystal may be unstable against one.", "The values with spin–orbit coupling rest on a further run, with no atom moved. All the others leave it out. In our tests on six compounds, our DFT code and VASP differed by 0.01 eV per atom on average in the coupling's effect on the formation energy.", "The hull is built from a list of measured and predicted phases of these elements, in the same method. Most of those were relaxed by a learned potential and then loosely by DFT, which in a few left the potential's cell as it was.", "A label such as I1 counts that element's sites, in the structure's order.", "The formation energy is relative to bcc K, bcc Li, α-Ga and solid I₂.", "Our list of phases has no other structure of this formula, so none was compared.", "The gap of a halide in r²SCAN+rVV10 is typically 25 to 35% too narrow, by our tests."], "values": {"formation_energy_eV_per_atom": -1.08, "energy_above_hull_meV_per_atom": 90, "cohesive_energy_eV_per_atom": 2.74, "band_gap_eV": 3.22, "gap_is_direct": false, "least_direct_gap_eV": 3.25, "density_g_per_cm3": 3.65, "volume_Å3_per_atom": 37.63, "magnetic_order": "none", "formation_energy_with_spin_orbit_eV_per_atom": -1.066, "band_gap_with_spin_orbit_eV": 3.15, "least_direct_gap_with_spin_orbit_eV": 3.18, "dimensions_of_bonding": 3, "is_polar": false, "nearest_neighbours_Å": {"Li–I": 2.7, "Ga–I": 3.07, "K–I": 3.49}, "neighbours": {"K": "7 I at 3.49 to 3.74 Å", "Li": "4 I (1 at 2.70, 2 at 2.79 and 1 at 2.82 Å) [LiI₄ tetrahedron, angles 102 to 116°]", "Ga": "6 I at 3.07 to 3.63 Å [GaI₆ octahedron, uneven bonds, angles 84 to 95°]", "I1": "1 Li at 2.70 Å, 2 Ga at 3.31 Å and 3 K (2 at 3.55 and 1 at 3.57 Å)", "I2": "3 Ga (1 at 3.07 and 2 at 3.24 Å) and 2 K at 3.49 Å", "I3": "3 Li (2 at 2.79 and 1 at 2.82 Å), 1 Ga at 3.63 Å and 2 K at 3.74 Å"}, "shortest_distances_of_other_pairs_Å": {"Li–Li": 3.46, "Li–Ga": 3.89}, "lowest_mixture_of_other_formulas": [{"formula": "KGaI3", "space_group": "P2_1/c", "share_of_atoms": 0.417, "formation_energy_eV_per_atom": -1.038, "structure_is_from": "OQMD"}, {"formula": "LiI", "space_group": "Fm-3m", "share_of_atoms": 0.25, "formation_energy_eV_per_atom": -1.365, "structure_is_from": "the Materials Project"}, {"formula": "K2LiI3", "space_group": "Pnma", "share_of_atoms": 0.25, "formation_energy_eV_per_atom": -1.585, "structure_is_from": "Alexandria"}, {"formula": "Ga", "share_of_atoms": 0.083}], "energy_above_that_mixture_meV_per_atom": 90}, "structure": {"cell": {"a": 9.697, "b": 4.625, "c": 10.358, "beta": 103.55}, "sites": [["K", "2e", 0.1839, 0.25, 0.2232], ["Li", "2e", 0.0976, 0.25, 0.6079], ["Ga", "2e", 0.6563, 0.25, 0.1349], ["I", "2e", 0.1005, 0.25, 0.869], ["I", "2e", 0.5661, 0.25, 0.83], ["I", "2e", 0.804, 0.25, 0.4908]], "relaxed_in": "r²SCAN+rVV10", "before_relaxation": {"source": "a calculated one from the Alexandria database", "space_group": "P2_1/m", "cell": {"a": 10.056, "b": 4.695, "c": 10.675, "beta": 100.71}, "sites": [["K", "2e", 0.1716, 0.25, 0.2058], ["Li", "2e", 0.0932, 0.25, 0.5988], ["Ga", "2e", 0.6492, 0.25, 0.1439], ["I", "2e", 0.108, 0.25, 0.8571], ["I", "2e", 0.5803, 0.25, 0.8489], ["I", "2e", 0.8135, 0.25, 0.5]]}}, "notes_on_the_results": {"notes": ["Through its 4 I, Li shares edges with 2 Li and 2 Ga, and corners with 2 Li (Li–I–Li 112°) and 1 Ga. Through its 6 I, Ga shares edges with 2 Li and 4 Ga, and a corner with 1 Li. That count leaves out K.", "No moments survive from a start with parallel spins.", "The band gap is indirect, from the zone-boundary point k = (0.5, 0, 0) to the zone-boundary point k = (0.5, 0, −0.5). The least direct gap lies at the zone-boundary point k = (0.5, 0, −0.5). Here k is in the reciprocal axes of the conventional cell."], "on_the_method": {"known_error": "On compounds with a large volume per atom in our tests, it missed measured formation enthalpies by 0.06 eV per atom and volumes by 1.7% on average. Its competing phases and elements may have used any of our builds. Put on one zero, their energies agreed within 0.13 meV per atom in nine of ten, but about one magnetic run in fifty ended in another state."}}, "run_times": {"relaxation_and_ground_state": ["The learned potential PET-MAD, first guess at the structure, which DFT may not use (12 atoms): 10 s on 4 vCPUs (AMD EPYC).", "Our DFT code, r²SCAN+rVV10 single point, 2 runs (12 atoms): 7 s (16 k-points) and 26 s (24 k-points, spin-polarised) on 4 vCPUs (Intel Xeon).", "Our DFT code, r²SCAN+rVV10 relaxation, 2 runs (12 atoms): 12 s (80 k-points, 2 steps) and 17 s (24 k-points, 9 steps) on 16 vCPUs (Intel Xeon).", "Our DFT code, r²SCAN+rVV10 single point with band energies, 2 runs (12 atoms, 24 k-points): 11 s (bands at 55 k-points) and 12 s (bands at 57 k-points) on 16 vCPUs (Intel Xeon).", "Our DFT code, r²SCAN+rVV10 single point with band energies (12 atoms, 24 k-points, bands at 15 k-points): 15 s on 4 vCPUs (Intel Xeon).", "Our DFT code, r²SCAN+rVV10+SOC single point with band energies (12 atoms, 16 k-points, bands at 13 k-points): 16 s on 16 vCPUs (Intel Xeon).", "Together these used 22 vCPU-minutes."]}}